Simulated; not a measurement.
{"property": "binding of a point defect to a dislocation", "host": "BAs", "host_structure": "zinc-blende", "dislocation": "30° Shockley partial", "burgers_vector": "1/6⟨112⟩, 1.95 Å long", "line": "⟨110⟩", "glide_plane": "{111}", "core": "As core", "form": "glide set, with its core atoms paired along the line", "defect": "P in place of B", "series": ["Substitutes for B, and its vacancy, at the 30° Shockley partial (As core) in BAs, by defect", "P in place of B at the dislocations of BAs, by dislocation"], "definition": "The defect's energy in the perfect crystal less that at its best place found at the core, each over the same cell without it, so that a positive value means attraction. The defect is defined by the atoms added and removed, and may take any shape. The main value has the Fermi level at the middle of each method's own gap, and on each side the charge that HSE06 makes stable there, among those found. The cores' own bands keep their filling. The guest has left its site and is bonded to B, as when it changes places with a neighbour, both at the core and in the perfect crystal. No start had the guest and that neighbour far apart, which may be lower still.", "cell": "A periodic cell of 576 atoms, 13.5 Å long along the line, has two straight dislocations of opposite sign, joined by a ribbon of intrinsic stacking fault. Each lies 16 Å from the nearest other, and the cell was strained to cancel its mean stress, except along the line. The two cores are chemically unlike, and can carry opposite charges, which shifts each one's electrostatic potential. One dislocation takes the defect.", "method": "Plane-wave PAW DFT in our DFT code, at 0 K, with no vibrations or spin–orbit coupling. Every run has a cutoff of 330 eV (the middle of its fade, and below the program's default for many elements), with our DFT code's larger frozen core for As, and Gaussian smearing of 0.01 eV. r²SCAN relaxed the structures, at its own lattice. The values in HSE06 and a dielectric-dependent r²SCAN hybrid (10.7% exact exchange, which is 1/ε∞ in r²SCAN) are single points on those. Each supercell's energy follows our DFT code's search for lower electronic states, magnetic ones included. The reference is a perfect supercell of 576 atoms with the same length along the line. Forces are under 0.02 eV/Å, at the k-point (¼, ¼, ¼). Charged cells have Kumagai and Oba's correction, with r²SCAN's static permittivity (a mean of 9.4), and the two cells are aligned by the potential at the atoms farthest from the cores. A charge counts only where our own test finds its carriers bound to the defect, and not spread through the cell or along a core. A carrier that only a hybrid's own relaxation would trap is missed.", "search": "At the core the learned potential PET-MAD made 68 relaxations, from unlike sites and from random leaps. At each charge of the main search another learned potential relaxed 44 starts. DFT relaxed 52 structures: the lowest of those and some sites picked for their strain or bonding, and at other charges its own lowest and some with a bond opened, and some for their likeness to the crystal's best, and some in which the guest had changed places with a neighbour, on selected bonds only. The perfect crystal was searched likewise, with 12 in DFT, some from such a change of places.", "known_errors": "This kind of calculation missed its small check against measurements. In Si, r²SCAN binds neutral O 44% and neutral B 90% more strongly than measured, and neutral Au 53% more weakly, though measurements average over sites. A weaker check of sites, mostly against images of nitride alloys, passed with 9 of 10: in eight cases in GaN, AlN and diamond (four from one experiment) r²SCAN puts the solute on the observed side of the core, as its size alone would, and in GaN it picks the dislocation that gathers more Al, but not the one that gathers more Mg. Binding energies in other hosts, and the charge levels, are unchecked. In 15 repeats, a cell with 1.8 times the atoms changed r²SCAN's binding by 0.025 eV (3%) on average, and by up to 0.08 eV (20%) for a charged dopant in GaAs. In 5, a longer line changed it by 0.016 eV (1%) on average. In 29 random cases, two searches from different seeds, one twice as wide and neither with exchanges of atoms, gave main values within 0.05 eV in 25. For a vacancy and an interstitial in SiC they differed by 0.6 and 0.7 eV (19 and 66%). In 6 cases the energy at some charge differed by over 0.1 eV, so the other charges and the levels are less sure. On 67 bindings in 14 semiconductors, r²SCAN in VASP differed by 0.024 eV (2%) on average, and at most by 0.18 eV (43%), for Cu in InP. That leaves out five in which VASP ended in another spin state, and those in which it gave no value. In 58 tests of r²SCAN, PBEsol and RPBE on small cells, these settings gave forces within 0.5% of those at 600 eV with the default cores.", "doubts": ["Some of these results are doubtful; see the notes after them."], "charge": {"at_the_core": 0, "in_the_perfect_crystal": 1}, "binding_energy_eV": {"r²SCAN": 1.7, "HSE06": 1.65, "dielectric-dependent r²SCAN hybrid": 1.71}, "by_charge": {"+2": {"r²SCAN at the core": "4 As at 2.25–2.43 Å, 0.0 μB, but not stable while the clean core is neutral, so the core itself may hold these carriers", "r²SCAN in the perfect crystal": "3 B + 1 As at 1.97–2.28 Å, 0.0 μB"}, "+1": {"r²SCAN at the core": "3 B + 1 As at 1.93–2.46 Å, 1.0 μB", "r²SCAN in the perfect crystal": "3 B + 1 As at 1.95–2.36 Å, 1.0 μB", "binding_eV": {"r²SCAN": 1.12, "HSE06": 1.12}}, "0": {"r²SCAN at the core": "3 B + 1 As at 1.92–2.45 Å, 0.0 μB", "r²SCAN in the perfect crystal": "3 B + 1 As at 1.94–2.43 Å, 0.0 μB", "binding_eV": {"r²SCAN": 1.86, "HSE06": 1.94}}, "−1": {"r²SCAN at the core": "2 B + 2 As at 1.89–2.54 Å, 1.0 μB, but not stable while the clean core is neutral, so the core itself may hold these carriers", "r²SCAN in the perfect crystal": "leaves electrons in a band"}, "−2": {"r²SCAN at the core": "2 B + 2 As at 1.89–2.43 Å, 0.0 μB, but not stable while the clean core is neutral, so the core itself may hold these carriers", "r²SCAN in the perfect crystal": "leaves electrons in a band"}}, "charge_levels": {"about": "Transitions between the charges that count, in eV above the perfect crystal's valence edge, so with no shallow, hydrogen-like ones. HSE06 has only the charges that r²SCAN makes stable, or nearly so, in or near its gap, at the core or in the crystal. The core's are given only within the window in which the clean core stays neutral, as judged by the clean array's bands and by opening a bond to trap two carriers.", "r²SCAN": {"crystal's_gap": 1.4, "in_the_perfect_crystal": {"+2/+1": 0.39, "+1/0": 0.86}, "window": [0.11, 0.7], "at_the_core": "none found", "binding_eV_with_the_Fermi_level_at_the_window's_ends": [0.84, 1.7]}, "HSE06": {"crystal's_gap": 1.84, "in_the_perfect_crystal": {"+2/+1": 0.75, "+1/0": 1.21}, "window": [0.12, 1.16], "at_the_core": {"+1/0": 0.38}, "binding_eV_with_the_Fermi_level_at_the_window's_ends": [1.89]}}, "by_place": {"about": "r²SCAN's binding at each unlike place that it relaxed, with the charge 0 there and in the perfect crystal. In the crystal the guest has changed places with a neighbour, so a place where it has kept its site is omitted, unless that is the best. Where the guest has left its site, x and y are its own, and the volume is that site's.", "columns": ["x from the core's middle (Å)", "y", "the clean site's volume (% over the crystal's)", "nearest atoms", "binding (eV)"], "rows": [[1.8, 2.0, 6.9, "3 B + 1 As at 1.92–2.45 Å", 1.86], [1.8, 2.0, 6.0, "3 B + 1 As at 1.91–2.46 Å", 1.84], [0.2, -1.0, 6.4, "2 B + 2 As at 1.89–2.34 Å", 1.59], [-0.4, -1.0, 6.2, "2 B + 2 As at 1.88–2.33 Å", 1.54], [-3.0, -0.7, -0.2, "3 B + 1 As at 1.90–2.30 Å", 1.53], [0.1, -1.0, -0.2, "2 B + 1 As at 1.90–2.24 Å", 1.48], [1.6, 2.0, 6.9, "3 B + 1 As at 1.99–2.29 Å", 1.46], [-2.9, -0.7, -0.2, "3 B + 1 As at 1.95–2.45 Å", 1.38], [-0.3, -1.0, 6.2, "2 B + 1 As at 1.90–2.25 Å", 1.37], [-1.5, 2.3, -0.2, "3 B + 1 As at 1.97–2.31 Å", 1.32]]}, "structures_in_r²SCAN": {"about": "Of the main states. Atoms are given in Å from the guest, with z along the line, and at the core y normal to {111}. The crystal's nearest neighbours are 2.07 Å apart. A Löwdin charge depends on its basis, and suits only a comparison of the two places.", "clean_core": {"period_ang": 6.77, "in_6.77_ang_of_line": {"rings_of_3_4_5_or_7_atoms": {"5": 3}, "atoms_without_their_four_usual_neighbours": {"As bonded to 1 As and 3 B": 2}}, "shortest_and_longest_bonds_ang": {"B–As": [2.01, 2.19], "As–As": [2.6, 2.6]}, "least_and_greatest_bond_angle_deg": [93, 125]}, "at_the_core": {"ang_from_the_core's_middle": 2.7, "side": "away from the extra half-plane (stretched)", "clean_site's_Voronoi_volume_percent_over_the_crystal's": 6.9, "clean_site's_neighbours": {"As": 4}, "nearest_atoms": "3 B + 1 As at 1.92–2.45 Å", "ang_off_its_site": 2.68, "host_atoms_that_moved_over_0.3_bonds": 1, "Lowdin_charge_e": 0.46, "moment_added_to_the_cell_muB": 0.0, "shape": "The guest has left its site and is bonded to B, as when it changes places with a neighbour. The clean site is the one that it has left.", "atoms": ["P 0.00 0.00 0.00", "B 1.74 0.79 -0.16", "B -1.26 0.73 1.27", "B -0.07 -1.94 0.11", "As -1.50 0.63 -1.83", "As -0.28 0.09 3.08", "As 2.76 0.14 1.53", "As 0.85 -2.64 -1.65", "As 2.67 0.14 -1.88", "As 1.61 2.89 -0.33", "As 0.98 -2.68 1.74", "As -1.36 2.86 1.19", "As -1.90 -2.78 0.67", "As -3.40 0.14 0.80", "B 1.68 0.83 3.14"]}, "in_the_perfect_crystal": {"nearest_atoms": "3 B + 1 As at 1.95–2.36 Å", "ang_off_its_site": 2.47, "host_atoms_that_moved_over_0.3_bonds": 1, "Lowdin_charge_e": 0.57, "moment_added_to_the_cell_muB": 1.0, "guest's_Hirshfeld_moment_muB": 0.19, "charge_correction_eV": 0.09, "shape": "The guest has left its site and is bonded to B, as when it changes places with a neighbour.", "atoms": ["P 0.00 0.00 0.00", "B 1.92 0.35 0.00", "B -0.96 0.35 -1.66", "B -0.96 0.35 1.66", "As 0.00 -2.36 0.00", "As 1.97 2.41 0.00", "As -0.99 2.42 1.70", "As -0.99 2.42 -1.70", "As 2.91 -0.39 1.69", "As 2.91 -0.39 -1.69", "As 0.01 -0.39 -3.37", "As 0.01 -0.39 3.37", "As -2.92 -0.39 -1.68", "As -2.92 -0.39 1.68", "B 0.98 3.08 -1.70", "B 0.98 3.08 1.70", "B -1.96 3.08 0.00"]}}, "notes_on_the_results": {"doubts": ["In r²SCAN the clean cell would itself take up charge at that Fermi level, so the neutral line isn't the true reference there."]}, "run_times": ["r²SCAN relaxation of the host alone in the dipole's cell, with a search for lower electronic states, in our DFT code (576 atoms): 33 s on one H100.", "a search of a defect's sites and shapes, with the learned potential PET-MAD, 2 runs (576 atoms): 225 to 329 s each on 16 vCPUs (AMD EPYC).", "r²SCAN relaxation of the defect in the dipole's cell, with a search for lower electronic states, in our DFT code, 52 runs (576 atoms): 21 to 137 s each on one H100.", "relaxations with a learned potential, and not DFT, 10 runs (576 atoms): 3 to 11 s each on one shared H100.", "r²SCAN relaxation of the host after the guest has left, in the dipole's cell, with a search for lower electronic states, in our DFT code, 4 runs (576 atoms): 20 to 25 s each on one H100.", "HSE06 single point of the defect in the dipole's cell, with a search for lower electronic states, in our DFT code, 5 runs (576 atoms): 35 to 38 s each on one H100.", "HSE06 single point of the host alone in the dipole's cell, with a search for lower electronic states, in our DFT code (576 atoms): 39 s on one H100.", "r²SCAN relaxation of carriers that the clean core traps, in the dipole's cell, with a search for lower electronic states, in our DFT code, 2 runs (576 atoms): 25 to 28 s each on one H100.", "HSE06 single point of carriers that the clean core traps, in the dipole's cell, with a search for lower electronic states, in our DFT code (576 atoms): 38 s on one H100.", "dielectric-dependent r²SCAN hybrid single point of the defect in the dipole's cell, with a search for lower electronic states, in our DFT code (576 atoms): 45 s on one H100.", "dielectric-dependent r²SCAN hybrid single point of the host alone in the dipole's cell, with a search for lower electronic states, in our DFT code (576 atoms): 48 s on one H100.", "r²SCAN relaxation of the host alone in the perfect supercell, with a search for lower electronic states, in our DFT code (576 atoms): 20 s on one H100.", "r²SCAN relaxation of the defect in the perfect supercell, with a search for lower electronic states, in our DFT code, 12 runs (576 atoms): 20 to 54 s each on one H100.", "HSE06 single point of the defect in the perfect supercell, with a search for lower electronic states, in our DFT code, 3 runs (576 atoms): 35 to 38 s each on one H100.", "HSE06 single point of the host alone in the perfect supercell, with a search for lower electronic states, in our DFT code (576 atoms): 38 s on one H100.", "dielectric-dependent r²SCAN hybrid single point of the defect in the perfect supercell, with a search for lower electronic states, in our DFT code (576 atoms): 49 s on one H100.", "dielectric-dependent r²SCAN hybrid single point of the host alone in the perfect supercell, with a search for lower electronic states, in our DFT code (576 atoms): 47 s on one H100."]}